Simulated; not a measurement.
{"compound": "Sr(C5Me5)2(thf)2", "formula": "C28H46O2Sr", "g_per_mol": 502.3, "ligands_with_charges_guessed_from_their_bond_lengths": {"C5Me5": "Cc1c(C)c(C)[c-](C)c1C, bound by 5 C", "thf": "C1CCOC1, bound by 1 O"}, "crystal": "The start is a measured structure (at 193 K, 2002, doi:10.1021/cm0111130; COD 4000143). As it's used here, it's in C2/c and is made of molecules, with 4 C28H46O2Sr in a primitive cell.", "method": "Plane-wave PAW DFT in VASP 6.6.1, at 520 eV, without spin–orbit coupling. rev-vdW-DF2 relaxed the crystal, with its cell and in its starting symmetry unless a mode at Γ proved clearly unstable, and the free molecule. r²SCAN-D4, r²SCAN+rVV10 and, in all but the dearest crystals, PBE0-D4 are single points on those structures. The compound is taken to stay this crystal and to evaporate whole: melting, other crystal forms, the loss of a ligand and decomposition weren't calculated, so a value doesn't show that it can be sublimed. Each molecule is in a cube that keeps it over 9 Å from its images, with a dipole correction. The crystal's k-mesh is 1×1×1 for its energies, in a primitive cell of 15.0×15.0×15.3 Å, and repeats over at least 10.5 Å for its relaxation. PBE0's exact exchange is cut off at 7 Å in both phases. No larger or smaller molecule was tried in the vapour. Every method shares rev-vdW-DF2's harmonic vibrations. The crystal has no thermal expansion or disorder, which overstates the entropy of sublimation and the pressure. The gas is ideal, with one conformer and any mirror image. Above its melting point the real pressure is the liquid's, which is lower. The vibrations come from finite differences, of 0.007 Å in the gas and 0.007 Å in the crystal, in a cell of 308 atoms at one k-point, with Phonopy and no dipole–dipole correction. Imaginary modes count as real, and none as under 8 cm⁻¹. By our own approximation, each group that can turn has a weak further spring, so that its entropy tends to a free rotor's and doesn't grow without limit.", "known_errors": ["In a check against measurements, rev-vdW-DF2 met our marks for enthalpies and temperatures, but missed our mark for changes between like compounds. They're mostly halides, carbonyls, cyclopentadienyls and β-diketonates, with no amide or alkoxide. Some vibrations, single points and gases' shapes were redone after its first scores.", "On 69 measured crystals the enthalpy's mean error was 13% in rev-vdW-DF2, 13% in r²SCAN-D4, 19% in r²SCAN+rVV10 and 11% in PBE0-D4, with biases of +8%, +3%, +17% and +3%. Part of that is the measurements', as two of one compound differ by 13% on average, in the 39 that have several. In rev-vdW-DF2 the change between 92 like pairs was off by 14 kJ/mol (81% of its mean size), with the right sign in 40 of the 53 changes of 10 kJ/mol or more.", "On 29, the kelvins at which a measured pressure is reached were off by 8%, 12%, 8% and 12%, in that order of methods, and the pressures by a mean 1.0, 1.6, 1.0 and 1.7 powers of ten. For the 16 metal-organics, hypothetical packings included, log10 of the calculated pressure over the measured one averaged +1.2, +1.9, +0.1 and +2.4, and 9 M(acac)3's entropies of sublimation were 12 to 20% too high, which r²SCAN+rVV10's high enthalpies offset.", "Hypothetical packings were off by 24% in 25 enthalpies and 15% in 6 temperatures, in rev-vdW-DF2. The worst temperature, ZrBr4's, was off by -44%.", "A second DFT program, our DFT code, repeated 44 early crystals' static energies on the same structures. It differed by a mean 1.5% in r²SCAN+rVV10, but was always lower in rev-vdW-DF2: by 4 to 7% for compounds with carbon, and by up to 18% for halides.", "In small crystals, 680 eV (six tested) or finer grids (five) moved the static energies by 0.6% at most. Another 3 Å on the least vacuum and the mesh's least repeat (eleven) moved them by up to 0.3%, or 2% in SbI3. A larger cell for the vibrations moved six crystals' entropies by up to 1.6%, and their lowest optical modes by up to 7%, but in 39 whose first cell had forces of over 0.04 eV/Å it moved the entropy by up to 6%, and in 17 of those a low mode by 10 to 58%. ", "For a random 30 early molecules of over 35 atoms, a longer search of the gas's shapes, from another seed, gained at most 0.6 kJ/mol (0.3% of the static energy). "], "spin": {"net_unpaired_electrons": "0", "about": "No other spin of the crystal's own molecule was calculated."}, "sublimation": [{"change": "Sr(C5Me5)2(thf)2, crystal → Sr(C5Me5)2(thf)2, gas", "static_energy_kJ_per_mol": {"rev-vdW-DF2": 180.1, "r²SCAN-D4": 161.3, "r²SCAN+rVV10": 188.6, "PBE0-D4": 149.8, "range": "38.8 kJ/mol, 23% of their mean size"}, "enthalpy_at_298_K_kJ_per_mol": {"rev-vdW-DF2": 175.7, "r²SCAN-D4": 156.8, "r²SCAN+rVV10": 184.2, "PBE0-D4": 145.4, "range": "38.8 kJ/mol, 23% of their mean size"}, "entropy_at_298_K_and_1_bar_J_per_mol_K": 267, "zero_point_change_kJ_per_mol": -4.6}], "vapour_pressure_over_the_crystal": {"°C": [25, 225, 275, 325], "log10_Pa": {"r²SCAN-D4": [-8.5, 2.4, 3.9, 5.1], "r²SCAN+rVV10": [-13.3, -0.5, 1.3, 2.7], "PBE0-D4": [-6.5, 3.6, 5.0, 6.1]}, "K_at_which_it_is_133_Pa_(1_Torr)": {"rev-vdW-DF2": 550, "r²SCAN-D4": 490, "r²SCAN+rVV10": 577, "PBE0-D4": 453, "range": "124 K, 24% of their mean size"}}, "parts_of_the_first_static_energy_kJ_per_mol": {"parting_the_rigid_molecules_in_rev-vdW-DF2": 194.4, "their_relaxing_in_the_gas_in_rev-vdW-DF2": -14.3, "the_D4_term_of_r²SCAN-D4": 94.9, "the_D4_term_of_PBE0-D4": 153.1}, "in_rev-vdW-DF2": {"mean_bonds_Å": {"measured": {"Sr–O": 2.594, "Sr–C": 2.863}, "relaxed_crystal": {"Sr–O": 2.595, "Sr–C": 2.862}, "gas": {"Sr–O": 2.616, "Sr–C": 2.831}}, "crystal": {"density_g_per_cm3": 1.266, "short_contacts_between_molecules_Å": {"C···H": 2.38, "H···H": 2.17, "C···C": 3.37}, "lowest_optical_modes_at_Γ_cm-1": "18 22 24 25 26 27 28 28 30 34 37 37", "space_group": "C2/c", "hall_symbol": "-C 2yc", "cell_Å_and_degrees": [22.146, 20.285, 15.312, 90.0, 129.996, 90.0], "fractional_sites": "Sr 0.2246 0.6380 0.2562; O 0.2816 0.5734 0.1758; O 0.8448 0.2117 0.3355; C 0.1344 0.8189 0.1655; C 0.0390 0.7151 0.1850; C 0.1737 0.7584 0.0163; C 0.0179 0.5843 0.0450; C 0.0974 0.6118 0.9389; C 0.2099 0.4566 0.3026; C 0.3870 0.5167 0.4605; C 0.1088 0.5504 0.3345; C 0.8884 0.1467 0.5770; C 0.2183 0.6625 0.5053; C 0.3019 0.5054 0.1737; C 0.3026 0.6100 0.1171; C 0.8530 0.2830 0.3422; C 0.9215 0.1882 0.3775; C 0.3827 0.5107 0.2056; C 0.3788 0.5777 0.1534; C 0.8962 0.2980 0.2971; C 0.9460 0.2353 0.3267; C 0.1204 0.7488 0.1249; C 0.0747 0.7022 0.1302; C 0.1367 0.7214 0.0561; C 0.0633 0.6457 0.0658; C 0.1013 0.6577 0.0194; C 0.2380 0.5199 0.3695; C 0.3162 0.5466 0.4388; C 0.1914 0.5621 0.3798; C 0.3174 0.6050 0.4917; C 0.2406 0.6145 0.4555; H 0.0809 0.8499 0.1076; H 0.6808 0.3427 0.1691; H 0.1517 0.8234 0.2507; H 0.0069 0.7624 0.1563; H 0.0828 0.7181 0.2789; H 0.9966 0.6763 0.1638; H 0.1332 0.7963 0.9518; H 0.1898 0.7256 0.9769; H 0.7278 0.2850 0.0861; H 0.9756 0.5716 0.9533; H 0.9839 0.5895 0.0743; H 0.0556 0.5403 0.0883; H 0.0358 0.5976 0.8663; H 0.1296 0.5650 0.9794; H 0.1216 0.6345 0.9019; H 0.1620 0.4346 0.2968; H 0.2577 0.4197 0.3439; H 0.1868 0.4618 0.2136; H 0.4065 0.5436 0.4196; H 0.3758 0.4654 0.4295; H 0.4385 0.5155 0.5526; H 0.1075 0.5382 0.4038; H 0.0798 0.5094 0.2730; H 0.0708 0.5941 0.2909; H 0.9066 0.1441 0.6633; H 0.8786 0.1994 0.5535; H 0.9397 0.1310 0.5856; H 0.2164 0.6380 0.5684; H 0.1593 0.6843 0.4407; H 0.2608 0.7034 0.5500; H 0.2579 0.4856 0.0864; H 0.3010 0.4772 0.2340; H 0.3084 0.6621 0.1410; H 0.2544 0.6048 0.0242; H 0.8885 0.2981 0.4325; H 0.7935 0.3041 0.2922; H 0.9144 0.1364 0.3514; H 0.9629 0.1914 0.4714; H 0.4295 0.5112 0.2990; H 0.3933 0.4694 0.1706; H 0.3752 0.5709 0.0790; H 0.9311 0.1080 0.2161; H 0.8537 0.3060 0.2043; H 0.9332 0.3422 0.3374; H 0.0094 0.2462 0.3894; H 0.9330 0.2145 0.2497"}, "gas": {"Sr(C5Me5)2(thf)2": {"search": "The learned potential OrbMol-v2 relaxed 40 shaken starts, with any groups turned, and no other isomer tried. DFT relaxed the shape that it has in the crystal's start, and the potential's lowest. The first ended lower, by 0.5 kJ/mol.", "ligand_atoms_at_bonding_distance": "Sr has 10 C and 2 O", "dipole_D": 7.96, "symmetry_within_0.3_Å": {"symmetry_number": 2, "is_chiral": true}, "lowest_modes_cm-1": "15 18 36 37 43 60 61 62 68 69 76 77", "structure_Å": "Sr -0.078 -0.206 -0.304; O -1.188 1.488 1.353; O 1.869 0.356 1.350; C 1.519 -3.614 0.437; C -0.373 -3.619 -2.033; C -0.055 -2.265 2.922; C -3.159 -2.196 -1.184; C -2.974 -1.449 1.834; C -2.054 2.162 -2.586; C 0.522 3.480 -1.142; C -1.157 -0.473 -3.977; C 3.011 1.515 -1.714; C 1.998 -0.920 -3.372; C -2.189 2.497 1.074; C -1.117 1.429 2.798; C 2.922 -0.514 1.831; C 2.267 1.683 1.768; C -1.950 3.602 2.114; C -1.159 2.892 3.246; C 3.298 0.033 3.217; C 2.780 1.498 3.198; C 0.174 -2.942 0.404; C -0.682 -2.930 -0.736; C -0.537 -2.366 1.501; C -1.916 -2.334 -0.353; C -1.828 -1.986 1.027; C -0.685 1.557 -2.443; C 0.464 2.143 -1.828; C -0.282 0.340 -3.067; C 1.570 1.274 -2.063; C 1.110 0.162 -2.827; H 1.458 -4.651 0.061; H 1.922 -3.673 1.461; H 2.287 -3.112 -0.184; H -0.476 -4.718 -1.939; H 0.658 -3.430 -2.376; H -1.050 -3.304 -2.840; H -0.887 -2.374 3.636; H 0.444 -1.306 3.167; H 0.669 -3.063 3.157; H -3.964 -2.867 -0.829; H -2.975 -2.445 -2.239; H -3.581 -1.173 -1.160; H -3.850 -2.123 1.789; H -3.333 -0.462 1.484; H -2.709 -1.339 2.897; H -2.355 2.226 -3.647; H -2.092 3.187 -2.185; H -2.853 1.586 -2.079; H 0.344 3.439 -0.049; H -0.227 4.176 -1.555; H 1.505 3.958 -1.279; H -1.286 0.024 -4.958; H -2.169 -0.623 -3.567; H -0.733 -1.468 -4.177; H 3.646 1.542 -2.619; H 3.442 0.729 -1.064; H 3.150 2.477 -1.197; H 1.418 -1.715 -3.864; H 2.615 -1.403 -2.591; H 2.708 -0.525 -4.123; H -3.191 2.041 1.191; H -2.054 2.812 0.033; H -0.200 0.885 3.061; H -1.989 0.865 3.176; H 3.775 -0.457 1.129; H 2.524 -1.535 1.837; H 1.390 2.337 1.667; H 3.065 2.047 1.096; H -1.361 4.424 1.681; H -2.901 4.023 2.471; H -1.638 2.999 4.229; H -0.142 3.304 3.325; H 2.806 -0.545 4.012; H 4.383 -0.022 3.383; H 3.564 2.227 3.444; H 1.963 1.628 3.924"}}}, "run_times": ["r²SCAN single point on a molecule, to choose its spin, in VASP (77 atoms): 57 s on 32 vCPUs (Intel Xeon).", "rev-vdW-DF2 relaxation of a crystal and its cell in VASP (308 atoms): 6,108 s on 32 vCPUs (AMD EPYC).", "rev-vdW-DF2 force constants of a crystal by finite differences in VASP, 24 runs (308 atoms): 2,178 to 6,632 s each on 32 vCPUs (AMD EPYC, Intel Xeon).", "phonons and free energies from the force constants, in Phonopy (308 atoms): 33 s on 4 vCPUs (Intel Xeon).", "single points on a crystal, up to r²SCAN+rVV10, in VASP (308 atoms): 1,088 s on 32 vCPUs (AMD EPYC).", "single points on a crystal, up to PBE0, in VASP (308 atoms): 1,323 s on 32 vCPUs (Intel Xeon).", "rev-vdW-DF2 single point on a molecule in its crystal's shape, in VASP (77 atoms): 122 s on 32 vCPUs (AMD EPYC).", "a search of a molecule's shapes, with the learned potential OrbMol-v2 (77 atoms): 436 s on 8 vCPUs (Intel Xeon).", "rev-vdW-DF2 relaxation of a molecule in VASP, 2 runs (77 atoms): 1,478 to 2,070 s each on 32 vCPUs (Intel Xeon).", "rev-vdW-DF2 force constants of a molecule by finite differences in VASP, 20 runs (77 atoms): 945 to 1,916 s each on 32 vCPUs (AMD EPYC, Intel Xeon).", "single points on a molecule, up to r²SCAN+rVV10, in VASP (77 atoms): 607 s on 32 vCPUs (AMD EPYC).", "single points on a molecule, up to PBE0, in VASP (77 atoms): 377 s on 32 vCPUs (AMD EPYC)."]}